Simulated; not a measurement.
{"formula": "Cu2MnSe4", "space_group": "Imma", "property": "relaxed structure and formation energy", "method": {"name": "r²SCAN", "program": "dft", "known_error": "On magnetic metals in our tests, it missed measured formation enthalpies by 0.08 eV per atom and volumes by 2% on average. Its competing phases and elements may have used any of our builds. Put on one zero, their energies agreed within 0.13 meV per atom in nine of ten, but about one magnetic run in fifty ended in another state."}, "notes": ["A learned potential took the relaxation's first steps, and DFT finished it. No distortion of lower symmetry was looked for, except any that an order of spins or orbitals brings, so the crystal may be unstable against one.", "The hull is built from a list of measured and predicted phases of these elements, in the same method. Most of those were relaxed by a learned potential and then loosely by DFT, which in a few left the potential's cell as it was.", "In our tests the cohesive energies of 22 transition metals missed by 0.4 eV per atom on average, and a compound carries its elements' errors in proportion.", "The states at the Fermi level are averaged over about 0.1 eV.", "A label such as Cu1 counts that element's sites, in the structure's order.", "The formation energy is relative to fcc Cu, antiferromagnetic δ-Mn (lower in r²SCAN than its usual form) and trigonal Se.", "Our list of phases has no other structure of this formula, so none was compared.", "Without a U, r²SCAN can turn an insulating sulfide or selenide with moments into a metal, as r²SCAN did GaV₄S₈ in our tests, though most such metals had no gap in HSE06 either.", "r²SCAN can give a metal moments that are too large, or that the real one lacks, and can choose the wrong order."], "structure": {"cell": {"a": 7.075, "b": 7.156, "c": 10.93}, "sites": [["Cu", "4a", 0, 0, 0], ["Cu", "4e", 0, 0.25, 0.6069], ["Mn", "4c", 0.25, 0.25, 0.25], ["Se", "8h", 0, 0.0086, 0.2541], ["Se", "8i", 0.2287, 0.25, 0.0189]], "relaxed_in": "r²SCAN", "before_relaxation": {"source": "a calculated one from the Alexandria database", "space_group": "Imma", "cell": {"a": 7.145, "b": 7.245, "c": 10.751}, "sites": [["Cu", "4a", 0, 0, 0], ["Cu", "4e", 0, 0.25, 0.6121], ["Mn", "4c", 0.25, 0.25, 0.25], ["Se", "8h", 0, 0.015, 0.2513], ["Se", "8i", 0.231, 0.25, 0.0192]]}}, "values": {"formation_energy_eV_per_atom": -0.363, "energy_above_hull_meV_per_atom": 50, "cohesive_energy_eV_per_atom": 3.38, "band_gap_eV": 0.0, "states_at_fermi_level_per_eV_per_atom": 0.48, "unenhanced_sommerfeld_coefficient_mJ_per_K2_per_mol_of_atoms": 1.13, "density_g_per_cm3": 5.98, "volume_Å3_per_atom": 19.76, "magnetic_order": "ferromagnetic", "kind_of_order_is_decided_in_this_method": true, "net_moment_μB_per_formula_unit": 2.78, "dimensions_of_bonding": 3, "is_polar": false, "nearest_neighbours_Å": {"Cu–Se": 2.36, "Mn–Se": 2.47}, "neighbours": {"Cu1": "6 Se (4 at 2.42 and 2 at 2.78 Å) [CuSe₆ octahedron, uneven bonds, angles 84 to 96°]", "Cu2": "4 Se (2 at 2.36 and 2 at 2.39 Å) [CuSe₄ tetrahedron, angles 101 to 112°]", "Mn": "6 Se (4 at 2.47 and 2 at 2.53 Å) [MnSe₆ octahedron]", "Se1": "2 Cu at 2.39 and 2.78 Å and 2 Mn at 2.47 Å", "Se2": "3 Cu (1 at 2.36 and 2 at 2.42 Å) and 1 Mn at 2.53 Å"}, "shortest_distances_of_other_pairs_Å": {"Mn–Mn": 3.54, "Cu–Cu": 3.58, "Cu–Mn": 3.71}, "lowest_mixture_of_other_formulas": [{"formula": "CuMn2Se4", "space_group": "Fd-3m", "share_of_atoms": 0.5, "formation_energy_eV_per_atom": -0.651, "structure_is_by_analogy": true}, {"formula": "CuSe", "space_group": "P-3m1", "share_of_atoms": 0.429, "formation_energy_eV_per_atom": -0.203, "structure_is_from": "our own calculations"}, {"formula": "Se", "share_of_atoms": 0.071}], "energy_above_that_mixture_meV_per_atom": 50}, "notes_on_the_results": {"notes": ["Through its 6 Se, Cu1 shares edges with 2 Cu and 4 Mn, and corners with 6 Cu (Cu–Se–Cu 120 to 128°). Through its 4 Se, Cu2 shares corners with 6 Cu (Cu–Se–Cu 120 to 128°) and 6 Mn. Through its 6 Se, Mn shares edges with 4 Cu and 2 Mn, and corners with 6 Cu.", "The relaxed crystal is itself among the listed phases, one from Alexandria."]}, "run_times": {"relaxation_and_ground_state": ["The learned potential PET-OMat, first guess at the structure, which DFT may not use (14 atoms): 9 s on 4 vCPUs (AMD EPYC).", "r²SCAN single point, 7 runs (spin-polarised): from 13 s (14 atoms, 48 k-points) to 2.6 min (28 atoms, 108 k-points, light settings) on 4 vCPUs, summing to 8.5 min.", "r²SCAN single point, 6 runs (spin-polarised): from 9 s (14 atoms, 180 k-points, light settings) to 93 s (28 atoms, 192 k-points) on 16 vCPUs (AMD EPYC), summing to 5.0 min.", "r²SCAN single point (28 atoms, 108 k-points, spin-polarised, light settings): 5 s on one H100 GPU.", "r²SCAN relaxation, 2 runs (14 atoms, spin-polarised): 91 s (144 k-points, 6 steps) and 2.4 min (300 k-points, 5 steps) on 4 vCPUs (Intel Xeon 6975P-C).", "r²SCAN relaxation, 4 runs (spin-polarised): from 76 s (14 atoms, 384 k-points, 6 steps) to 2.3 min (28 atoms, 192 k-points, 5 steps) on 16 vCPUs (AMD EPYC), summing to 7.0 min.", "r²SCAN single point with band energies (14 atoms, 384 k-points, bands at 141 k-points, spin-polarised): 9.2 min on 4 vCPUs (AMD EPYC 7R43).", "Together these used 4.7 vCPU-hours and 5 s of an H100."]}}